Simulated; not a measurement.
{"reaction": "Sc(OiPr)3 → Sc(OH)(OiPr)2 + propene", "what": "Loss of an alkene from OiPr in triisopropoxoscandium, in the gas", "ligands": {"OiPr": "isopropoxo", "OH": "hydroxo"}, "about": "Each species is calculated as one uncharged molecule in vacuum, in its lowest form found, whatever its form in a real solid, liquid or vapour. Molecules are chosen to fill series, and some have never been made.", "series": ["Loss of an alkene from OiPr in M(OiPr)3, in the gas", "Loss of an alkene from X in ScX3, in the gas"], "method": {"program": "The DFT code, in Gaussian basis sets, with all electrons and scalar relativity (X2C).", "structures": "Shapes, conformers and spins were searched with the learned potential OrbMol-v2. The lowest few of each spin were then relaxed in PBE0-D3(BJ), which also gave the harmonic vibrations. That used x2c-TZVPPall on C and H, and the energies' basis on other atoms.", "energies": "Single points on those structures, each with a search for lower electronic states, in x2c-TZVPPall (quadruple zeta from K on) with added diffuse functions, and with no counterpoise correction. Open shells are unrestricted, and so is a singlet where that lowers it. Each species has the spin that is lowest in ωB97M-V, which is the main method. ωB97M(2) is a double hybrid.", "CCSD(T)": "On restricted Hartree–Fock orbitals, in x2c-TZVPPall, plus MP2's change on going to x2c-QZVPPall with added diffuse functions. Hf to Hg instead have cc-pwCVTZ-PP and cc-pwCVQZ-PP, with core potentials. The valence is correlated, with any shells just under it, and the rest is frozen. It isn't extrapolated to a complete basis.", "thermal_terms": "An ideal gas at 1 bar, of rigid rotors with PBE0-D3(BJ)'s unscaled harmonic vibrations. The entropy of modes under about 100 cm⁻¹ is damped by Grimme's formula. Only one conformer counts, so entropies and free energies of floppy molecules are rough. All the methods share these terms, and the spin–orbit shift.", "charges_and_bond_orders": "Intrinsic charges and spin populations come from the DFT code's own form of intrinsic atomic orbitals, and bond orders are Wiberg–Mayer indices in similar orbitals.", "spin_orbit_coupling": "Only degenerate radicals' first-order lowering is counted, from their PBE0 orbitals, or for a free atom from the DFT code's built-in PBE atom."}, "check_against_measurements": "This kind of step is unchecked, as the check had no such case. On 16 measured enthalpies of reductive elimination (of H2, CH4, SiH4 or a halogen, mostly from groups 13 and 14), ωB97M-V is off by a mean of 11 kJ/mol (3.7%), and passes the marks that were set beforehand.", "check_of_the_search": "Of 139 random reactions that were searched again, with 2.5 times the effort and other random starts, 0 of 263 species and 2 of 32 saddles came out over 4 kJ/mol lower. The largest fall in a barrier was 41 kJ/mol (13%). The reaction enthalpies moved by a mean of 0.1 kJ/mol (0.04%). That leaves out 1 whose repeat hadn't ended.", "products_less_reactants": {"enthalpy_at_298_K_kJ_per_mol": {"ωB97M-V": 63.8, "PBE0-D3(BJ)": 75.2, "r²SCAN-D4": 70.9, "ωB97M(2)": 67.8, "CCSD(T)": 64.3}, "agreement": "The 5 values agree on its sign. They span 11 kJ/mol, or 18% of ωB97M-V's.", "its_parts_kJ_per_mol": {"ωB97M-V electronic energy": 75.6, "spin–orbit shift": 0.0, "PBE0-D3(BJ) zero-point energy": -14.7, "heating to 298 K": 3.0}, "PBE0-D3(BJ)_entropy_at_298_K_J_per_mol_K": 180, "ωB97M-V_Gibbs_energy_at_1_bar_kJ_per_mol": {"298 K": 10, "500 K": -29, "700 K": -68}, "D3(BJ)_dispersion's_part_of_PBE0's_value_kJ_per_mol": 9.3}, "barrier": {"path": "One step, in the reactant's spin, in which a hydrogen moves from the alkyl group's second carbon to the ligand's donor atom, whose bond to that group breaks. No other mechanism was searched, and one may be faster.", "search": "It's the lowest found in 48 tries with the learned potential OrbMol-v2, refined in PBE0-D3(BJ). It was followed downhill to both sides in PBE0-D3(BJ) too.", "check_against_measurements": "This kind of step is unchecked, as the check had no such case. A check on 9 measured activation energies (of β-hydride elimination from alkyls of B, Al and Ga, and of the decay of SiH4, Si2H6 and GeH4) missed its marks, as only 5 gave a saddle in PBE0. With ωB97M-V added for such saddles, 9 of the same cases give one, and ωB97M-V is off by a mean of 10 kJ/mol (6.3%), and most on Si2H6, whose saddle lies under its products. Its changes between like molecules are 83% off, and too few are clear for a verdict.", "from_the_separate_reactants_to_the_saddle_without_tunnelling": {"enthalpy_at_298_K_kJ_per_mol": {"ωB97M-V": 273.7, "PBE0-D3(BJ)": 268.2, "r²SCAN-D4": 253.5, "ωB97M(2)": 275.6, "CCSD(T)": 280.0}, "agreement": "The 5 values agree on its sign. They span 26 kJ/mol, or 10% of ωB97M-V's.", "its_parts_kJ_per_mol": {"ωB97M-V electronic energy": 294.7, "spin–orbit shift": 0.0, "PBE0-D3(BJ) zero-point energy": -21.6, "heating to 298 K": 0.6}, "PBE0-D3(BJ)_entropy_at_298_K_J_per_mol_K": -5, "ωB97M-V_Gibbs_energy_at_1_bar_kJ_per_mol": {"298 K": 275, "500 K": 276, "700 K": 277}, "D3(BJ)_dispersion's_part_of_PBE0's_value_kJ_per_mol": -2.0}, "saddle_in_PBE0-D3(BJ)": {"imaginary_wavenumber_cm⁻¹": 1977, "breaking": [{"bond": "C–H", "length_Å": 1.412, "order": 0.39}, {"bond": "O–C", "length_Å": 1.859, "order": 0.47}], "forming": [{"bond": "O–H", "length_Å": 1.236, "order": 0.39}], "moving_hydrogen's_intrinsic_charge_e": 0.34, "centre's_intrinsic_charge_e": 1.42, "atoms_Å": "Sc 0.000 0.000 0.000; C -3.272 1.969 1.509; C -2.994 0.515 1.169; C -3.081 -0.376 2.396; O -1.742 0.398 0.572; H -2.542 2.331 2.237; H -3.200 2.590 0.615; H -4.271 2.090 1.934; H -3.753 0.181 0.447; H -2.872 -1.413 2.130; H -4.073 -0.329 2.849; H -2.347 -0.059 3.142; C 1.276 -2.858 2.470; C 1.529 -2.706 0.980; C 0.987 -3.889 0.197; O 0.958 -1.525 0.514; H 1.749 -3.762 2.860; H 0.202 -2.919 2.663; H 1.675 -2.000 3.014; H 2.615 -2.654 0.817; H -0.092 -3.978 0.351; H 1.457 -4.822 0.516; H 1.174 -3.758 -0.870; C 1.353 2.784 -2.980; C 0.218 2.793 -2.128; C -1.138 2.429 -2.627; O 0.755 1.267 -1.210; H 1.478 1.663 -2.132; H 1.196 2.519 -4.020; H 2.146 3.494 -2.782; H 0.233 3.442 -1.259; H -1.571 3.310 -3.111; H -1.071 1.639 -3.376; H -1.805 2.115 -1.825"}}, "rates": {"method": "Transition-state theory for this one path, with no tunnelling or recrossing. It's capped where the step or its reverse would outrun the collisions of hard spheres 5 Å across. It's the forward rate alone, in the high-pressure limit, so a small molecule at a reactor's pressure can be far slower, and a surface far faster. The rates aren't checked against measurements, and an error of 10 kJ/mol changes one 8-fold at 300 °C. The methods share their entropies, whose error can be tenfold too, and isn't in the spread.", "200 °C": {"log10_of_the_rate_per_s": {"ωB97M-V": -17.5, "PBE0-D3(BJ)": -16.9, "r²SCAN-D4": -15.3, "ωB97M(2)": -17.7, "CCSD(T)": -18.2}, "spread_across_methods_in_powers_of_ten": 2.9, "in_ωB97M-V": {"set_by": "the saddle", "ΔH_kJ_per_mol": 275, "log10_of_the_prefactor_of_exp(−ΔH/RT)_per_s": 12.8}}, "300 °C": {"log10_of_the_rate_per_s": {"ωB97M-V": -12.1, "PBE0-D3(BJ)": -11.6, "r²SCAN-D4": -10.3, "ωB97M(2)": -12.3, "CCSD(T)": -12.7}, "spread_across_methods_in_powers_of_ten": 2.4, "in_ωB97M-V": {"set_by": "the saddle", "ΔH_kJ_per_mol": 275, "log10_of_the_prefactor_of_exp(−ΔH/RT)_per_s": 12.9}}, "400 °C": {"log10_of_the_rate_per_s": {"ωB97M-V": -8.4, "PBE0-D3(BJ)": -7.9, "r²SCAN-D4": -6.8, "ωB97M(2)": -8.5, "CCSD(T)": -8.8}, "spread_across_methods_in_powers_of_ten": 2.1, "in_ωB97M-V": {"set_by": "the saddle", "ΔH_kJ_per_mol": 275, "log10_of_the_prefactor_of_exp(−ΔH/RT)_per_s": 13.0}}}, "species": [{"species": "Sc(OiPr)3", "name": "triisopropoxoscandium", "formula": "C9H21O3Sc", "spin": "singlet", "starts_relaxed": {"by the learned potential": 48, "by DFT, until clearly higher": 2}, "in_PBE0-D3(BJ)": {"bonds_to_the_centre": [{"ligand": "OiPr", "count": 3, "distances_Å": {"Sc–O": 1.87}, "bond_order": 0.9, "relaxed_force_constant_N_per_m": 340, "ligand's_intrinsic_charge_e": -0.47}], "angles_degrees": {"O–Sc–O": [119, 120, 121]}, "centre's_charge_e": {"intrinsic": 1.41, "Bader": 2.1}, "dipole_moment_D": 0.18, "highest_filled_level_eV": -7.13, "orbital_gap_eV": 5.83, "zero_point_energy_kJ_per_mol": 769.5, "entropy_at_298_K_J_per_mol_K": 619, "strongest_harmonic_infrared_bands_[cm⁻¹,km/mol]": [[595, 296], [1050, 462], [1209, 1289], [2978, 171], [3126, 231]], "atoms_Å": "Sc 0.000 0.000 0.000; C -3.253 1.506 1.886; C -3.020 0.167 1.208; C -3.168 -0.991 2.180; O -1.758 0.144 0.621; H -2.532 1.646 2.696; H -3.131 2.320 1.171; H -4.258 1.563 2.309; H -3.771 0.050 0.414; H -2.995 -1.940 1.671; H -4.168 -1.011 2.620; H -2.437 -0.898 2.987; C 1.083 -2.852 2.544; C 1.785 -2.411 1.271; C 1.912 -3.551 0.276; O 1.103 -1.346 0.689; H 1.625 -3.663 3.033; H 0.073 -3.199 2.313; H 1.004 -2.019 3.244; H 2.798 -2.071 1.533; H 0.920 -3.924 0.006; H 2.486 -4.379 0.697; H 2.411 -3.210 -0.632; C 1.025 1.473 -3.623; C 1.015 2.129 -2.253; C 0.081 3.326 -2.212; O 0.652 1.200 -1.283; H 1.698 0.613 -3.628; H 0.020 1.127 -3.879; H 1.354 2.174 -4.393; H 2.035 2.478 -2.034; H 0.378 4.083 -2.942; H -0.941 3.011 -2.435; H 0.089 3.783 -1.221"}}, {"species": "Sc(OH)(OiPr)2", "name": "hydroxodiisopropoxoscandium", "formula": "C6H15O3Sc", "spin": "singlet", "starts_relaxed": {"by the learned potential": 40, "by DFT, until clearly higher": 3}, "in_PBE0-D3(BJ)": {"bonds_to_the_centre": [{"ligand": "OH", "count": 1, "distances_Å": {"Sc–O": 1.878}, "bond_order": 0.89, "relaxed_force_constant_N_per_m": 343, "ligand's_intrinsic_charge_e": -0.51}, {"ligand": "OiPr", "count": 2, "distances_Å": {"Sc–O": 1.868}, "bond_order": 0.9, "relaxed_force_constant_N_per_m": 339, "ligand's_intrinsic_charge_e": -0.46}], "angles_degrees": {"O–Sc–O": [118, 121]}, "centre's_charge_e": {"intrinsic": 1.43, "Bader": 2.12}, "dipole_moment_D": 0.18, "highest_filled_level_eV": -7.31, "orbital_gap_eV": 6.0, "zero_point_energy_kJ_per_mol": 545.4, "entropy_at_298_K_J_per_mol_K": 534, "strongest_harmonic_infrared_bands_[cm⁻¹,km/mol]": [[708, 334], [1051, 247], [1206, 512], [1239, 250], [4030, 168]], "atoms_Å": "Sc 0.000 0.000 0.000; O -0.880 1.359 -0.953; H -1.345 2.036 -1.429; C -0.882 -2.790 2.682; C -1.475 -2.591 1.298; C -1.227 -3.794 0.405; O -0.945 -1.446 0.710; H -1.073 -1.916 3.308; H -1.313 -3.665 3.174; H 0.199 -2.931 2.608; H -2.562 -2.458 1.402; H -1.673 -4.697 0.828; H -0.152 -3.961 0.294; H -1.655 -3.629 -0.584; C 3.504 -1.315 1.299; C 3.199 -0.003 0.597; C 3.593 1.194 1.444; O 1.846 0.067 0.275; H 4.569 -1.404 1.523; H 2.947 -1.375 2.237; H 3.211 -2.160 0.673; H 3.778 0.033 -0.338; H 4.662 1.183 1.667; H 3.045 1.181 2.390; H 3.357 2.123 0.923"}}, {"species": "propene", "name": "propene", "formula": "C3H6", "smiles": "C=CC", "spin": "singlet"}], "run_times": ["search over shapes, conformers and spins, with the learned potential OrbMol-v2, 3 runs (9 to 34 atoms): 18 to 269 s each on 4 vCPUs (AMD EPYC).", "PBE0-D3(BJ) relaxations and vibrations, in the DFT code (34 atoms): 480 s on 16 vCPUs (AMD EPYC).", "single points in four functionals, with PBE0's charges and bond orders, in the DFT code, 2 runs (34 atoms): 172 to 255 s each on 16 vCPUs (AMD EPYC, Intel Xeon).", "PBE0-D3(BJ) relaxations and vibrations, in the DFT code (25 atoms): 554 s on 8 vCPUs (AMD EPYC).", "single points in four functionals, with PBE0's charges and bond orders, in the DFT code (25 atoms): 225 s on 8 vCPUs (AMD EPYC).", "PBE0-D3(BJ) relaxations and vibrations, in the DFT code (9 atoms): 12 s on 4 vCPUs (AMD EPYC).", "single points in four functionals, with PBE0's charges and bond orders, in the DFT code (9 atoms): 27 s on 4 vCPUs (AMD EPYC).", "CCSD(T) in a triple-zeta basis, and MP2 in a quadruple-zeta one, in the DFT code (34 atoms): 61 s on one H100.", "CCSD(T) in a triple-zeta basis, and MP2 in a quadruple-zeta one, in the DFT code, 2 runs (25 to 34 atoms): 29 to 57 s each on one H200.", "CCSD(T) in a triple-zeta basis, and MP2 in a quadruple-zeta one, in the DFT code (9 atoms): 7 s on 8 vCPUs (AMD EPYC).", "search for the saddle point, with the learned potential OrbMol-v2 (34 atoms): 844 s on 4 vCPUs (AMD EPYC).", "PBE0-D3(BJ) saddle search and vibrations, in the DFT code (34 atoms): 1,173 s on 16 vCPUs (AMD EPYC)."]}